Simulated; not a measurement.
{"formula": "Bi12TiO20", "space_group": "I23", "property": "second-order optical susceptibility", "method": {"name": "r²SCAN perturbation theory to third order, for the electrons at low frequency with the ions held", "program": "The DFT code, with our own scripts for the figures over directions", "known_error": "In our tests on 17 crystals with gaps over 1.5 eV in r²SCAN, a main entry was typically 15% from the one measured with infrared light and at worst 3 times it, in NaNO₂, and small entries were far rougher."}, "notes": ["The response has local fields but no excitons, and keeps r²SCAN's own gap, which is about 2.9 eV on its k-mesh, though a mesh can miss the band edges.", "d is half of χ⁽²⁾, in Voigt's notation with x, y and z along a, b and c. Symmetry, and Kleinman's at low frequency, gives the entries that aren't listed, and all change sign in the inverted crystal.", "A powder's d is Kurtz and Perry's root mean square over orientations, which ignores phase matching. The largest d is a size, without its sign.", "A direction in square brackets is a lattice vector's.", "The tests that give the known error had no compound of Bi.", "The values leave out spin–orbit coupling.", "The remaining notes are on the crystal's structure and ground state.", "With spin–orbit coupling a gap in r²SCAN is usually too narrow, so it needn't be nearer the real one than the gap without."], "caution": "The crystal's structure or ground state is in some doubt; see the notes after the results.", "structure": {"cell": {"a": 10.217}, "sites": [["Bi", "24f", 0.0159, 0.1769, 0.3189], ["Ti", "2a", 0, 0, 0], ["O", "8c", 0.1932, 0.1932, 0.1932], ["O", "8c", 0.3967, 0.3967, 0.3967], ["O", "24f", 0.0125, 0.3667, 0.7478]], "relaxed_in": "r²SCAN", "starting_structure": "a calculated one from the Materials Project"}, "values": {"powder_d_pm_per_V": 4.48, "largest_d_with_pump_and_harmonic_polarised_alike_pm_per_V": 6.12, "light_polarised_for_that_d": "along [111]", "d_pm_per_V": {"d14": -5.3}, "refractive_index": 2.389, "miller_ratio_pm_per_V": 0.043}, "measured": ["Measured: refractive index 2.58 (single crystal, at 633 nm).", "Measured: refractive index 2.55 (at 632.8 nm).", "Measured: refractive index 2.65 (sillenite, single crystal)."], "ground_state": {"method": "r²SCAN", "program": "dft", "energy_above_hull_meV_per_atom": 0, "magnetic_order": "none"}, "notes_on_the_results": {"notes": ["Miller's ratio is the powder's d over the cube of the mean linear susceptibility. The run bounds its own numerical error at 0.08 pm/V in an entry of d.", "The remaining notes are on the crystal's structure and ground state.", "The ground state's band edges weren't searched for again with spin–orbit coupling, so its gap with that may be too wide.", "Without spin–orbit coupling, a wide gap in r²SCAN of an oxide of Bi is typically within about 10% of the measured edge of absorption."]}, "run_times": {"this_property": ["r²SCAN DFPT Raman tensors and χ⁽²⁾ with their ground state (33 atoms, 2×2×2 k-mesh, 4×4×4 k-mesh for the field's response in a reduced basis): 22 min on 16 vCPUs (AMD EPYC)."]}}